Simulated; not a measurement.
{"formula": "PbMoO4", "space_group": "I4_1/a", "property": "an insulator's quasiparticle gap, as photoemission measures it", "method": {"name": "G₀W₀, starting from the crystal as relaxed in r²SCAN", "program": "dft", "settings": {"start": "r²SCAN"}, "as_run": ["G₀W₀ from r²SCAN, by the DFT code, on the structure that r²SCAN relaxed in the DFT code, with the screening's full dependence on frequency and without spin–orbit coupling or phonons."], "by_quantity": ["band gap, least direct gap: G₀W₀ from r²SCAN"], "in_general": "One step of many-body perturbation theory corrects a starting functional's band edges for screened exchange and correlation. Excitons, phonons and spin–orbit coupling, which usually lower absorption edges, are left out. Started from r²SCAN it averaged 0.1 eV above 24 simple solids' measured gaps, and started from HSE06 0.3, scattering by 0.2. From r²SCAN, shallow filled d levels left gaps too narrow, by 1.4 eV in CuCl and 0.5 in ZnO, probably partly because our basis is incomplete. The DFT code calculates the quasiparticle levels. Our own scripts extrapolate them in plane waves and k-points, interpolate the corrections onto the crystal's denser bands, and for heavy atoms may estimate spin–orbit coupling from its effect in r²SCAN."}, "notes": ["G₀W₀ from r²SCAN, by the DFT code, on the structure that r²SCAN relaxed in the DFT code, with the screening's full dependence on frequency and without spin–orbit coupling or phonons."], "caution": "Some of these results are doubtful; see the notes after them.", "structure": {"origin_choice": 2, "cell": {"a": 5.455, "c": 12.067}, "sites": [["Pb", "4a", 0, 0.25, 0.125], ["Mo", "4b", 0, 0.25, 0.625], ["O", "16f", 0.1385, 0.0165, 0.7063]], "relaxed_in": "r²SCAN", "starting_structure": "a measured one from the Crystallography Open Database"}, "values": {"band_gap_by_G₀W₀_from_r²SCAN_in_eV": 4.4, "least_direct_gap_by_G₀W₀_from_r²SCAN_in_eV": 4.51, "excess_of_the_least_direct_gap_over_the_band_gap_by_G₀W₀_from_r²SCAN_in_eV": 0.11}, "notes_on_the_results": {"notes": ["Band gap by G₀W₀: 4.40 eV, indirect, from a point near k = (0.34, 0.4, 0) to the zone-boundary point k = (0.5, 0, 0.5). The least direct gap is 4.51 eV, at a point near k = (0.47, 0.01, 0). Here k is in the reciprocal axes of the conventional cell.", "In r²SCAN, G₀W₀'s two edge states lie 3.00 eV apart. With bare exact exchange in place of r²SCAN's exchange and correlation they would lie 11.2 eV apart, so screening takes back 6.8 eV. The quasiparticles' weights Z are 0.77 at the top and 0.78 at the bottom.", "Convergence: 64 k-points, with the screening and the empty bands cut off at 100 eV, give an unconverged 4.24 eV. Extrapolating the mesh, from 27 and 64 points, changes that by +0.01 eV. Extrapolating the basis, by runs with harder PAW files and cutoffs of up to 260 eV on a coarser mesh, and by a remainder that is fitted to higher cutoffs in small cells, changes it by +0.15 eV. An edge lies between the mesh's points, where the correction is interpolated. The numerical error is about ±0.07 eV, mostly from the basis.", "Spin–orbit coupling narrows r²SCAN's gap by 0.14 eV, and with its effect on each edge G₀W₀ would give about 4.25 eV."], "on_the_method": {"caveats": ["An edge lies between the mesh's points, where the correction is interpolated. The numerical error is about ±0.07 eV, mostly from the basis."], "uncertainty_of_the_calculation": {"band gap": "0.07 eV"}}}, "run_times": {"this_calculation": ["G₀W₀@r²SCAN quasiparticle energies with their ground state, 4 runs (12 atoms): from 27 s (4 k-points, 460 bands, 100 eV screening cutoff) to 2.6 min (3×3×3 k-mesh, 460 bands, 100 eV screening cutoff) on 4 vCPUs (Intel Xeon), summing to 6.7 min.", "G₀W₀@r²SCAN quasiparticle energies with their ground state, 2 runs (12 atoms): 5.0 min (4×4×4 k-mesh, 460 bands, 100 eV screening cutoff) and 7.3 min (4 k-points, 1,769 bands, 260 eV screening cutoff) on 16 vCPUs (Intel Xeon).", "r²SCAN single point with band energies, 2 runs (12 atoms, 75 k-points): 5 s (bands at 12 k-points) and 12 s (bands at 4 k-points) on 4 vCPUs (Intel Xeon).", "r²SCAN+SOC single point with band energies (12 atoms, 75 k-points, with a search for the band edges over many further k-points): 3.7 min on 16 vCPUs (Intel Xeon).", "Together these used 4.7 vCPU-hours."]}}